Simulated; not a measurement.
{"formula": "Ba4La3F17", "space_group": "P1", "property": "point defect", "of": {"defect": "interstitial H"}, "method": {"name": "DD-RSH-CAM supercell at one k-point, with the atoms held where r²SCAN left them after a search in PBEsol, and corrected for its size", "program": "VASP 6.6.1, with our DFT code for the band gap and the permittivities, and pydefect 0.10.1 for the correction", "known_error": "Hydrogen's levels were 0.13 eV from measured ones on average in eight semiconductors, though in wide gaps it came out deep where a shallow state is also seen."}, "notes": ["Charges from +1 to −3 were calculated, in a supercell of 48 atoms whose images lie 9.6 Å apart. There, at one mean-value k-point, away from Γ, VASP relaxed 18 defect structures with PBEsol, and then, with r²SCAN, the best at each charge that the defect held. A relaxation stops, often at its first step in the second functional, once it is predicted to gain under 4 meV more in the first or 8 meV in the second, and that gain is counted. One that runs out of steps may have up to 50 meV left. The size correction (after Kumagai and Oba) uses a static permittivity of 13.8 to 17.8 by axis.", "The study in r²SCAN has these doubts. A charge more negative than −1 would be unusual for this defect, and isn't counted. Its last electrons may be trapped on the host's atoms beside it. Whether a charge more negative than −1 is stable isn't known, since that turns on an energy that this method can't give. The hybrid ran only on its structures, so a level beside a charge of −2 isn't settled here either.", "Only its likeliest places were calculated, so a lower one may have been missed. Only the nearest neighbours are listed, so longer bonds may be left out.", "In our tests on seven alkali halides, DD-RSH-CAM's gap was within 0.45 eV of the measured one in five, and 0.8 and 1.3 eV too wide in the two fluorides. So this gap may be too wide, and levels may lie nearer one edge or both than is given.", "The remaining notes are on the crystal's structure and ground state.", "The gap of a halide in r²SCAN is typically 25 to 35% too narrow, by our tests."], "caution": "Some of these results are doubtful; see the notes after them.", "values": {"host_band_gap_eV": 11.53, "stable_charges": [1, -1], "further_charges_may_be_stable": true, "transition_levels": [{"charges": "+1/-1", "above_valence_band_eV": 7.31, "below_conduction_band_eV": 4.22}]}, "structure": {"cell": {"a": 9.575, "b": 9.58, "c": 9.618, "alpha": 73.19, "beta": 72.69, "gamma": 72.92}, "sites": [["Ba", "1a", 0, 0, 0], ["Ba", "1a", 0.0385, 0.6337, 0.7905], ["Ba", "1a", 0.4296, 0.8388, 0.6953], ["Ba", "1a", 0.4717, 0.473, 0.4725], ["Ba", "1a", 0.6248, 0.7884, 0.0478], ["Ba", "1a", 0.6755, 0.4254, 0.8497], ["Ba", "1a", 0.7802, 0.0441, 0.6344], ["Ba", "1a", 0.8422, 0.6804, 0.425], ["La", "1a", 0.1157, 0.2763, 0.5822], ["La", "1a", 0.1969, 0.8938, 0.3498], ["La", "1a", 0.2624, 0.5638, 0.1227], ["La", "1a", 0.3387, 0.2129, 0.9074], ["La", "1a", 0.5791, 0.1249, 0.2713], ["La", "1a", 0.9097, 0.3534, 0.1942], ["F", "1a", 0.0092, 0.5758, 0.116], ["F", "1a", 0.0648, 0.2899, 0.9604], ["F", "1a", 0.0849, 0.7787, 0.2252], ["F", "1a", 0.1178, 0.0472, 0.5296], ["F", "1a", 0.1815, 0.4914, 0.3946], ["F", "1a", 0.1888, 0.762, 0.9057], ["F", "1a", 0.2053, 0.3045, 0.1642], ["F", "1a", 0.2261, 0.0891, 0.7778], ["F", "1a", 0.2441, 0.3903, 0.6911], ["F", "1a", 0.2735, 0.992, 0.0828], ["F", "1a", 0.2805, 0.7198, 0.5664], ["F", "1a", 0.3502, 0.4618, 0.9009], ["F", "1a", 0.3792, 0.6889, 0.2481], ["F", "1a", 0.3842, 0.199, 0.4781], ["F", "1a", 0.4348, 0.9413, 0.3254], ["F", "1a", 0.4749, 0.6575, 0.9536], ["F", "1a", 0.4844, 0.3915, 0.19], ["F", "1a", 0.518, -0.0018, 0.8255], ["F", "1a", 0.541, 0.149, 0.03], ["F", "1a", 0.5613, 0.2816, 0.7122], ["F", "1a", 0.5984, 0.5975, 0.5995], ["F", "1a", 0.6526, 0.9442, 0.4826], ["F", "1a", 0.6977, 0.2483, 0.3842], ["F", "1a", 0.7101, 0.566, 0.2821], ["F", "1a", 0.7242, 0.748, 0.7438], ["F", "1a", 0.7579, 0.9072, 0.1907], ["F", "1a", 0.7814, 0.2275, 0.0888], ["F", "1a", 0.8076, 0.5287, 0.9924], ["F", "1a", 0.8703, 0.8792, 0.8751], ["F", "1a", 0.8996, 0.1917, 0.7596], ["F", "1a", 0.9351, 0.4864, 0.6631], ["F", "1a", 0.9318, 0.3595, 0.4335], ["F", "1a", 0.9867, 0.0822, 0.2741], ["F", "1a", 0.9857, 0.8138, 0.5294]], "relaxed_in": "r²SCAN", "starting_structure": "a guess, made by putting other elements into another crystal's structure, and relaxing or resizing it with learned potentials"}, "ground_state": {"method": "r²SCAN", "program": "our DFT code", "energy_above_hull_meV_per_atom": 0, "magnetic_order": "none"}, "notes_on_the_results": {"notes": ["VASP then ran DD-RSH-CAM on five of the defect's structures and on the perfect cell, with the atoms held. Those are the states that were stable in r²SCAN or might become so, and the hybrid hasn't tested any other charge. The valence-band top is the perfect cell's highest level, moved by r²SCAN's step from its k-point to the true top, and the gap of 11.5 eV is DD-RSH-CAM's by our DFT code. DD-RSH-CAM's share of exact exchange falls from 100% at short range to 40% at long range, which is the inverse of the crystal's electronic permittivity, and is half way between at 0.3 Å.", "As the Fermi level rises through the gap, the defect's charge seems to go from +1 to −1, then −2, then −3. (+1/−1) lies 7.31 eV above the valence-band top and 4.22 eV below the conduction-band bottom. It takes more than one electron at once (negative U), and there the charge 0 lies 1.22 eV higher. (−1/−2) isn't settled, and came out 10.27 eV above the valence-band top and 1.26 eV below the conduction-band bottom. (−2/−3) isn't settled, and came out 10.41 eV above the valence-band top and 1.12 eV below the conduction-band bottom.", "Counting from the valence-band top, the study from r²SCAN's energies, in HSE06's gap of 8.3 eV, has (+1/−1) at 4.72 eV; (−1/−2) at 7.75 eV; (−2/−3) at 7.87 eV. That puts (+1/−1) 3.56 eV, (−1/−2) 0.52 eV and (−2/−3) 0.41 eV below HSE06's conduction-band bottom. Not all of that study's levels are settled.", "At a charge of +1, it has 2 F at 1.10 to 1.19 Å, and one F atom has moved 0.9 Å towards it. At a charge of −1, it has 3 La at 2.47 to 2.55 Å and 4 F at 2.52 to 2.65 Å. At a charge of −2, with one unpaired electron and 79% of the atoms' spin on three La, it has 3 La at 2.37 to 2.69 Å, 4 F at 2.43 to 2.83 Å and 1 Ba at 2.67 Å, and one F atom has moved 0.8 Å away from it. At a charge of −3, it has 2 La at 2.39 to 2.43 Å, 3 F at 2.50 to 2.59 Å and 1 Ba at 2.58 Å, and one F atom has moved 1.7 Å away from it.", "At a charge of +1, DD-RSH-CAM leaves a force of 0.9 eV/Å, net of any in the perfect cell, on an atom, so that state might gain up to some tenths of an eV by relaxing.", "Much of the conduction-band bottom lies on La, whose 4f levels r²SCAN misplaces, so the defect's levels are less sure than usual."]}, "run_times": {"this_property": ["Our DFT code, r²SCAN DFPT permittivity and Born charges with their ground state (48 atoms, 12 k-points, further k-points of its own for the field's response): 83 s on 16 vCPUs (Intel Xeon).", "Our DFT code, RPA@r²SCAN dielectric matrix at one q-point with its ground state (48 atoms, 1 k-point, 3,275 empty bands, 100 eV screening cutoff): 1.8 min on 16 vCPUs (AMD EPYC).", "Our DFT code, DD-RSH-CAM single point (48 atoms, 8 k-points): 9.0 min on 32 vCPUs (Intel Xeon).", "Our DFT code, DD-RSH-CAM's screened stand-in single point with band energies (48 atoms, 8 k-points, bands at 1 k-point): 4.5 min on 32 vCPUs (AMD EPYC).", "Our DFT code, r²SCAN single point (48 atoms, 12 k-points): 8 s on 16 vCPUs (AMD EPYC).", "Our DFT code, HSE06 single point with band energies (48 atoms, 8 k-points, bands at 1 k-point): 7.0 min on 32 vCPUs (Intel Xeon).", "Our DFT code, r²SCAN single point with band energies (48 atoms, 3×3×3 k-mesh, bands at 4 k-points): 21 s on 16 vCPUs (Intel Xeon).", "Our DFT code, r²SCAN DFPT Γ-point phonons, permittivity and Born charges with their ground state (48 atoms, 12 k-points, further k-points of its own for the field's response): 6.0 min on 16 vCPUs (Intel Xeon).", "pydefect, finite-size charge corrections, 24 runs: 2 to 3 s each on 4 vCPUs, summing to 56 s.", "Its runs, timed or not, include those on the perfect crystal, and the semilocal search for the defect's structures."]}}